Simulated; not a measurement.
{"formula": "Cu5Zn4Al", "space_group": "P4/mmm", "property": "electric field gradients and quadrupole couplings", "method": {"name": "r²SCAN", "program": "dft", "known_error": "In our tests on 74 crystals, 83 quadrupole couplings of various elements lay typically 10% from the measured ones, and within 25% four times in five, though small ones can be far off."}, "caution": "Some of these results are doubtful; see the notes after them.", "values": {"sites": null}, "structure": {"cell": {"a": 2.927, "c": 14.605}, "sites": [["Cu", "1a", 0, 0, 0], ["Cu", "2g", 0, 0, 0.1991], ["Cu", "2g", 0, 0, 0.3993], ["Zn", "2h", 0.5, 0.5, 0.0994], ["Zn", "2h", 0.5, 0.5, 0.2981], ["Al", "1d", 0.5, 0.5, 0.5]], "relaxed_in": "r²SCAN", "starting_structure": "a calculated one from the Alexandria database"}, "ground_state": {"method": "r²SCAN", "program": "dft", "energy_above_hull_meV_per_atom": 20, "magnetic_order": "none"}, "notes_on_the_results": {"notes": ["The gradients are for atoms at rest. Vzz is the tensor's principal value of largest size, in 10²¹ V/m², and η its asymmetry. C_Q is the size of eQVzz/h, for ⁶³Cu, which has spin 3/2 and Q = −220 mb (Stone, IAEA, INDC(NDS)-0833, 2021). A site's number counts its element's sites in the structure's order. None is given as a value, since a gradient at Cu didn't settle.", "The gradient at Cu1 didn't settle, since its Vzz of about −0.06 changes by 0.07 on a coarser mesh of k-points.", "At Cu2, Vzz = +0.018 along c and η = 0, so ⁶³Cu has C_Q = 0.093 MHz and its NQR line at 0.047 MHz. A coarser mesh of k-points changes it by 65%.", "The gradient at Cu3 didn't settle, since its Vzz of about −0.05 changes by 0.12 on a coarser mesh of k-points.", "By Löwdin's projections, Cu2's d orbitals hold 9.82 electrons, and dxy + dx²−y² − (dxz + dyz)/2 − dz² is 0.00, with z along the axis of Vzz. These counts move charge from anions to cations, so they compare only between sites with like neighbours, and to about 0.03 electron. A positive imbalance makes Vzz more positive, but uneven p orbitals, which aren't counted, often outweigh it.", "Vzz at other sites: Zn1 +0.05, Zn2 +0.21, Al −0.19.", "At another element's site that isn't called unsure, a coarser mesh of k-points may change the gradient by up to a quarter, or by 0.04 × 10²¹ V/m² where it is small."]}, "run_times": {"this_property": ["r²SCAN single point with electric field gradients (10 atoms, 3,136 k-points): 27 s on 16 vCPUs (AMD EPYC).", "r²SCAN single point with electric field gradients (10 atoms, 1,350 k-points): 46 s on 4 vCPUs (AMD EPYC).", "r²SCAN single point (10 atoms, 864 k-points): 35 s on 4 vCPUs (AMD EPYC).", "Together these used 13 vCPU-minutes."]}}